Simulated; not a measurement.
{"formula": "Cs2IrCl2F4", "space_group": "I4/mmm", "property": "orbital make-up of the electronic states", "method": {"name": "r²SCAN+rVV10, with Löwdin's projections of the states", "program": "our DFT code", "known_error": "In our tests on 61 crystals, our DFT code and VASP agreed within 0.05 eV on a centre and 1 point on a share nine times in ten, but another choice of orbitals often changes a share by 10 to 60% of itself, and typically moves a centre by 0.1 eV, or by 0.3 for an early metal's d and 0.7 for a metal's p."}, "notes": ["Our DFT code projects the states on free atoms' orbitals, made orthogonal by Löwdin's method, and our own script averages over energy, so counts and shares are approximate.", "A shell's centre is the mean energy of the middle 80% of its filled states, over all its element's atoms, and its marks are the means around their 10% and 90% points. Its count includes its share of the bonds, so a formally empty shell has one too.", "What a shell has below the lowest energy that is counted, as in the 2s bands of N, O and F, is left out, so its count can be short.", "Energies are from the valence-band top, and states are counted down to −12 eV, or −17 for Cs 5p. A shell may have gaps between its marks, so its centre is a mean and needn't be a level. Weight in a distant band can pull a mark far out, and the centre too.", "The shares of the highest filled and the lowest empty state are means over any states that are degenerate with them. Those within 0.3 eV can differ, since a flatter band nearby can outweigh that state.", "The rest of the states lies in shells that aren't named, such as most elements' outer s, or in no orbital, as between the atoms. Most metals' empty p shells aren't projected on, so their neighbours' counts and shares take in part of that weight.", "The empty d shell of Cs isn't projected on, so the other atoms' shares take in part of that weight.", "These states are calculated without spin–orbit coupling, which would split Cs 5p and Ir 5d.", "The remaining notes are on the crystal's structure and ground state.", "Without a U, the gap in r²SCAN+rVV10 of a compound with moments on an open d shell can be several times too narrow.", "With spin–orbit coupling a gap in r²SCAN+rVV10 is usually too narrow, so it needn't be nearer the real one than the gap without.", "The magnetic orders were compared without spin–orbit coupling, which is strong on Ir, and can change which is lowest.", "r²SCAN+rVV10 can choose the wrong magnetic order, or give one to a crystal that really has none."], "caution": "The crystal's structure or ground state is in some doubt; see the notes after the results.", "values": {"filled_shells": {"Cs 5p": {"electrons_per_atom": 6.0, "centre_eV": -6.95, "lower_mark_eV": -7.4, "upper_mark_eV": -5.7}, "Ir 5d": {"electrons_per_atom": 6.6, "centre_eV": -3.32, "lower_mark_eV": -7.0, "upper_mark_eV": -0.2}, "Cl 3p": {"electrons_per_atom": 5.5, "centre_eV": -2.41, "lower_mark_eV": -5.0, "upper_mark_eV": -1.1}, "F 2p": {"electrons_per_atom": 5.6, "centre_eV": -4.64, "lower_mark_eV": -6.9, "upper_mark_eV": -2.6}}, "shares_within_0.3_eV_of_the_valence_band_top_percent": {"Ir 5d": 57, "Cl 3p": 27, "F 2p": 14, "the rest": 2}, "shares_within_0.3_eV_of_the_conduction_band_bottom_percent": {"Ir 5d": 71, "F 2p": 27, "the rest": 1}, "shares_of_the_highest_filled_state_percent": {"Ir 5d": 54, "Cl 3p": 31, "F 2p": 14, "the rest": 1}, "shares_of_the_lowest_empty_state_percent": {"Ir 5d": 72, "F 2p": 25, "the rest": 3}, "other_spins_edge_below_the_valence_band_top_eV": 0.21, "other_spins_edge_above_the_conduction_band_bottom_eV": 1.77, "top_and_bottom_have_opposite_spins": false}, "structure": {"cell": {"a": 6.937, "c": 8.253}, "sites": [["Cs", "4d", 0, 0.5, 0.25], ["Ir", "2a", 0, 0, 0], ["Cl", "4e", 0, 0, 0.2838], ["F", "8h", 0.1972, 0.1972, 0]], "relaxed_in": "r²SCAN+rVV10", "starting_structure": "a calculated one from the Alexandria database"}, "ground_state": {"method": "r²SCAN+rVV10", "program": "our DFT code", "energy_above_hull_meV_per_atom": 5, "magnetic_order": "ferromagnetic", "kind_of_order_is_decided_in_this_method": false}, "notes_on_the_results": {"notes": ["The highest energy at which Cs 5p holds most of the states is −6.46 eV, with no empty range between that and the next filled states.", "The remaining notes are on the crystal's structure and ground state.", "The magnetic order is undecided, since the lowest states are too close to rank with confidence.", "The gap depends on the order: in r²SCAN+rVV10 and on the same k-points, another state, with opposed spins and no net moment, has a gap that is 0.11 eV wider.", "Spin–orbit coupling takes the ground state's largest spin moment from 0.52 to 0.36 μB."]}, "run_times": {"this_property": ["Our DFT code, r²SCAN+rVV10 single point with density of states (9 atoms, 6×6×6 k-mesh, 12×12×12 k-mesh for the density of states, spin-polarised): 26 s on 16 vCPUs (Intel Xeon)."]}}